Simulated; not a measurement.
{"material": "amorphous Ta₅₄Te₄₆ oxide", "family": "optical oxide films and glasses", "design": {"base": "Ta", "second": "Te", "second_percent": 46, "third": null, "third_percent": 0, "fourth": null, "fourth_percent": 0}, "nominal_atomic_percent": {"O": 69.42, "Ta": 16.51, "Te": 14.07}, "method": "One cell of this glass, which learned potentials quenched from the melt and DFT then relaxed. One cell's values scatter about the glass's. Springs kept the hot anions from pairing. So fast a quench leaves more disorder than a real glass has, and the composition may really crystallise or unmix. VASP then calculated the cells in r²SCAN+rVV10 at one k-point, without spin. A cell counts as relaxed if no force is over 0.15 eV/Å. A learned potential proposes how the ions follow a strain or a field, and directions in which it slides are pinned. That can leave one cell's modulus a fifth too high. The moduli are Voigt's averages, an upper bound. Neighbours are counted within 1.32 times the cation's usual distance to its three nearest anions, and their means are over the cations. The mean bond length averages each kind of bond's median. The formation energy is from the elements' crystals and molecules, whose runs had their own cutoff and k-meshes, with no correction. The electrons' responses are plain r²SCAN's. The spectrum is of independent electrons on a finer mesh, with the empty bands raised by HSE06's shift. Tauc's line is fitted where α is 30,000 to 200,000 per cm, and no gap is given where it ends well below the cells' lowest transitions. The index is at 633 nm, from ε∞ in a finite field, with that spectrum's dispersion.", "check_against_measurements": {"summary": "Against measurements on dense films and bulk glasses of oxides and oxynitrides, this method's mean error, and its root-mean-square error in a change, were: density 1% low and 5% (45 cases); Young's modulus 18% low and 21% (29 cases); index 1% high and 3% (34 cases); dielectric constant κ 3% low and 37% (76 cases); Tauc gap 13% low and 23% (31 cases, and 1 with no value). Over amorphous materials of all sorts, they were 1% high and 2% for 50 bond lengths, and 1% high and 13% for 53 coordination numbers. No formation energy or thermal conductivity was compared.", "properties": {"density": {"bar": "met", "least_change_taken_as_resolved": "12%"}, "Young's modulus": {"bar": "missed, with an error in a change of 21% (23% among films), against a bar of 11% and 64% for predicting no change", "least_change_taken_as_resolved": "26%"}, "refractive index": {"bar": "missed, with an error in a change of 4.1% among films, against a bar of 3.5% and 19% for predicting no change", "least_change_taken_as_resolved": "7%"}, "dielectric constant κ": {"bar": "missed, with an error in a change of 37% (45% among films), against a bar of 15% and 90% for predicting no change", "least_change_taken_as_resolved": "57%"}, "Tauc gap": {"bar": "missed, with an error in a change of 23%, against a bar of 9% and 39% for predicting no change", "least_change_taken_as_resolved": "26%"}, "mean bond length": {"bar": "missed, with an error in a change of 2.7% among films, against a bar of 2% and 22% for predicting no change", "least_change_taken_as_resolved": "4%"}, "mean coordination number": {"bar": "missed, with an error in a change of 13% (15% among films), against a bar of 10% and 69% for predicting no change", "least_change_taken_as_resolved": "17%"}}}, "atoms_in_the_cell": {"O": 68, "Ta": 16, "Te": 14}, "density_g_per_cm3": 6.492, "youngs_modulus_gpa": 54.478, "mean_coordination": 4.933, "mean_bond_length_angstrom": 1.959, "formation_energy_ev_per_atom": -2.168, "bulk_modulus_gpa": 39.525, "shear_modulus_gpa": 21.444, "failures": [], "structure_from_the_learned_potential": {"cubic_cell_side_angstrom": 11.364, "positions_angstrom": {"O": [[3.451, 7.638, 4.884], [8.028, 7.222, 8.548], [4.844, 2.345, 7.548], [6.634, 5.207, 6.076], [11.266, 10.932, 11.171], [7.99, 1.659, 10.2], [0.934, 6.339, 4.651], [8.492, 10.264, 3.753], [7.783, 10.428, 9.104], [2.827, 4.403, 3.092], [11.362, 3.378, 4.926], [0.089, 4.315, 10.444], [1.27, 9.551, 6.313], [10.227, 6.412, 9.524], [3.942, 1.664, 4.889], [10.026, 2.569, 0.489], [3.866, 10.537, 3.608], [7.462, 9.9, 6.218], [5.842, 8.547, 7.682], [9.234, 8.539, 10.758], [5.352, 2.871, 3.056], [5.879, 5.539, 1.459], [7.92, 1.516, 7.391], [3.7, 0.122, 7.25], [1.138, 8.683, 0.002], [8.299, 7.49, 4.948], [8.834, 3.487, 5.898], [2.388, 7.086, 2.599], [1.845, 2.256, 11.0], [10.814, 8.673, 4.67], [2.988, 4.864, 6.042], [1.739, 6.524, 10.069], [3.974, 6.556, 0.26], [9.527, 8.901, 7.174], [10.25, 10.998, 5.536], [4.078, 3.443, 0.654], [10.417, 2.288, 8.953], [1.518, 9.259, 3.597], [0.836, 7.129, 7.621], [2.813, 1.498, 2.285], [6.336, 0.446, 3.899], [2.751, 11.186, 11.164], [6.493, 7.845, 10.436], [8.6, 1.575, 2.709], [7.461, 5.527, 3.521], [4.974, 0.819, 1.359], [1.621, 0.669, 5.607], [9.356, 5.41, 0.25], [9.704, 4.671, 2.485], [3.23, 8.403, 7.689], [7.156, 3.945, 8.241], [3.211, 8.928, 1.304], [5.033, 6.04, 8.557], [8.453, 11.225, 0.75], [0.817, 5.85, 1.109], [0.61, 3.158, 2.018], [0.405, 0.601, 3.326], [5.374, 8.114, 3.057], [10.804, 4.901, 7.298], [7.771, 7.045, 1.084], [7.172, 5.301, 10.406], [10.496, 9.337, 1.989], [4.821, 5.545, 3.912], [4.614, 10.182, 9.442], [7.411, 3.419, 1.134], [1.61, 4.073, 8.527], [1.719, 1.376, 8.307], [4.548, 1.457, 9.974]], "Ta": [[3.624, 8.686, 3.285], [2.189, 7.099, 0.482], [2.874, 5.793, 4.576], [0.897, 2.594, 9.414], [4.61, 0.919, 3.295], [4.556, 4.289, 2.295], [8.504, 6.802, 10.308], [0.576, 10.689, 4.88], [0.43, 5.65, 8.847], [9.8, 9.962, 0.467], [7.736, 9.033, 7.934], [8.006, 5.156, 1.712], [8.419, 1.835, 0.747], [3.604, 1.586, 0.231], [10.976, 4.385, 0.95], [9.041, 9.148, 5.325]], "Te": [[6.409, 6.56, 4.757], [9.04, 0.914, 8.761], [10.264, 4.755, 5.496], [5.71, 4.574, 9.42], [7.0, 3.287, 6.47], [0.389, 7.643, 3.326], [8.179, 0.67, 4.286], [1.578, 10.321, 0.945], [4.633, 8.261, 9.085], [5.789, 7.492, 0.86], [2.982, 1.87, 6.66], [1.432, 8.863, 8.009], [1.381, 2.28, 3.497], [5.194, 0.461, 8.437]]}}, "structure_relaxed_by_dft": {"cubic_cell_side_angstrom": 11.385, "positions_angstrom": {"O": [[3.456, 7.646, 4.877], [8.057, 7.211, 8.538], [4.801, 2.327, 7.56], [6.654, 5.21, 6.057], [11.336, 10.951, 11.169], [7.983, 1.69, 10.204], [0.923, 6.361, 4.663], [8.496, 10.304, 3.763], [7.774, 10.417, 9.132], [2.816, 4.449, 3.052], [11.363, 3.385, 4.925], [0.096, 4.317, 10.463], [1.265, 9.504, 6.315], [10.261, 6.391, 9.513], [3.919, 1.648, 4.917], [10.043, 2.571, 0.466], [3.886, 10.571, 3.578], [7.449, 9.921, 6.237], [5.841, 8.527, 7.716], [9.265, 8.526, 10.764], [5.314, 2.91, 3.054], [5.92, 5.579, 1.445], [7.919, 1.566, 7.429], [3.672, 0.121, 7.276], [1.159, 8.703, 11.371], [8.294, 7.517, 4.992], [8.86, 3.518, 5.938], [2.338, 7.128, 2.625], [1.859, 2.242, 11.036], [10.815, 8.699, 4.67], [2.977, 4.853, 6.026], [1.757, 6.52, 10.096], [3.967, 6.515, 0.375], [9.542, 8.947, 7.2], [10.258, 11.01, 5.562], [4.115, 3.442, 0.633], [10.41, 2.299, 8.988], [1.506, 9.275, 3.615], [0.863, 7.141, 7.65], [2.825, 1.512, 2.293], [6.356, 0.493, 3.93], [2.792, 11.192, 11.212], [6.509, 7.795, 10.447], [8.594, 1.579, 2.697], [7.472, 5.579, 3.519], [5.015, 0.844, 1.368], [1.62, 0.631, 5.657], [9.396, 5.432, 0.259], [9.727, 4.68, 2.495], [3.233, 8.403, 7.723], [7.167, 4.004, 8.237], [3.214, 8.929, 1.305], [5.038, 6.034, 8.634], [8.532, 11.266, 0.709], [0.818, 5.843, 1.114], [0.599, 3.137, 2.029], [0.404, 0.608, 3.346], [5.366, 8.105, 3.036], [10.878, 4.885, 7.288], [7.795, 7.073, 1.079], [7.219, 5.276, 10.435], [10.537, 9.384, 1.967], [4.829, 5.565, 3.908], [4.609, 10.194, 9.428], [7.424, 3.442, 1.148], [1.632, 4.055, 8.568], [1.693, 1.364, 8.341], [4.561, 1.434, 9.985]], "Ta": [[3.622, 8.714, 3.284], [2.191, 7.1, 0.488], [2.87, 5.803, 4.569], [0.887, 2.579, 9.46], [4.62, 0.956, 3.303], [4.555, 4.346, 2.26], [8.546, 6.792, 10.298], [0.57, 10.7, 4.9], [0.468, 5.64, 8.864], [9.849, 9.975, 0.426], [7.737, 9.039, 7.948], [8.03, 5.18, 1.709], [8.423, 1.852, 0.733], [3.628, 1.584, 0.235], [10.992, 4.386, 0.954], [9.04, 9.186, 5.349]], "Te": [[6.418, 6.575, 4.763], [9.04, 0.942, 8.784], [10.297, 4.766, 5.509], [5.749, 4.571, 9.46], [7.036, 3.315, 6.481], [0.38, 7.662, 3.346], [8.199, 0.693, 4.282], [1.581, 10.336, 0.927], [4.628, 8.284, 9.109], [5.832, 7.532, 0.862], [2.961, 1.864, 6.677], [1.438, 8.878, 8.022], [1.378, 2.274, 3.492], [5.179, 0.464, 8.43]]}}, "run_times": ["melt and quench on the learned potential PET-MAD-S 1.6 (with VASP's single points, to correct its pressure), 6 runs (98 to 102 atoms): 7,893 to 13,219 s each on 4 vCPUs (AMD EPYC).", "r²SCAN+rVV10 relaxation in VASP, 6 runs (98 to 102 atoms): 447 to 3,030 s each on 16 vCPUs (AMD EPYC, Intel Xeon).", "r²SCAN response to a field in VASP, 4 runs (98 atoms): 1,472 to 3,178 s each on 16 vCPUs (AMD EPYC, Intel Xeon).", "r²SCAN+rVV10 force constants in VASP, 4 runs (98 atoms): 429 to 868 s each on 16 vCPUs (AMD EPYC).", "r²SCAN+rVV10 elastic constants in VASP, 6 runs (98 to 102 atoms): 979 to 2,242 s each on 16 vCPUs (AMD EPYC).", "HSE06 levels in VASP, 4 runs (98 atoms): 263 to 427 s each on 16 vCPUs (AMD EPYC, Intel Xeon).", "r²SCAN optical spectrum in VASP, 4 runs (98 atoms): 361 to 1,068 s each on 16 vCPUs (AMD EPYC, Intel Xeon).", "r²SCAN response to a field in VASP (again, by damped steps, as the Born charges had missed their sum rule) (98 atoms): 4,569 s on 16 vCPUs (AMD EPYC)."]}